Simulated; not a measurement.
{"material": "amorphous Hf₇₅Si₁₃Ge₁₂ oxide", "family": "optical oxide films and glasses", "design": {"base": "Hf", "second": "Si", "second_percent": 13, "third": "Ge", "third_percent": 12, "fourth": null, "fourth_percent": 0}, "nominal_atomic_percent": {"Ge": 4.0, "Hf": 25.0, "O": 66.67, "Si": 4.33}, "method": "One cell of this glass, which learned potentials quenched from the melt and DFT then relaxed. One cell's values scatter about the glass's. Springs kept the hot anions from pairing. So fast a quench leaves more disorder than a real glass has, and the composition may really crystallise or unmix. VASP then calculated the cells in r²SCAN+rVV10 at one k-point, without spin. A learned potential proposes how the ions follow a strain or a field, and directions in which it slides are pinned. That can leave one cell's modulus a fifth too high. The moduli are Voigt's averages, an upper bound. Neighbours are counted within 1.32 times the cation's usual distance to its three nearest anions, and their means are over the cations. The mean bond length averages each kind of bond's median. The formation energy is from the elements' crystals and molecules, with no correction. The electrons' responses are plain r²SCAN's. The spectrum is of independent electrons on a finer mesh, with the empty bands raised by HSE06's shift. Tauc's line is fitted where α is 30,000 to 200,000 per cm, and no gap is given where it ends well below the cells' lowest transitions. The index is at 633 nm, from ε∞ in a finite field, with that spectrum's dispersion.", "check_against_measurements": {"summary": "Against measurements on dense films and bulk glasses of oxides and oxynitrides, this method's mean error, and its root-mean-square error in a change, were: density 1% low and 5% (45 cases); Young's modulus 18% low and 21% (29 cases); index 1% high and 3% (34 cases); dielectric constant κ 3% low and 37% (76 cases); Tauc gap 13% low and 23% (31 cases, and 1 with no value). Over amorphous materials of all sorts, they were 1% high and 2% for 50 bond lengths, and 1% high and 13% for 53 coordination numbers. No formation energy or thermal conductivity was compared.", "properties": {"density": {"bar": "met", "least_change_taken_as_resolved": "12%"}, "Young's modulus": {"bar": "missed, with an error in a change of 21% (23% among films), against a bar of 11% and 64% for predicting no change", "least_change_taken_as_resolved": "26%"}, "refractive index": {"bar": "missed, with an error in a change of 4.1% among films, against a bar of 3.5% and 19% for predicting no change", "least_change_taken_as_resolved": "7%"}, "dielectric constant κ": {"bar": "missed, with an error in a change of 37% (45% among films), against a bar of 15% and 90% for predicting no change", "least_change_taken_as_resolved": "57%"}, "Tauc gap": {"bar": "missed, with an error in a change of 23%, against a bar of 9% and 39% for predicting no change", "least_change_taken_as_resolved": "26%"}, "mean bond length": {"bar": "missed, with an error in a change of 2.7% among films, against a bar of 2% and 22% for predicting no change", "least_change_taken_as_resolved": "4%"}, "mean coordination number": {"bar": "missed, with an error in a change of 13% (15% among films), against a bar of 10% and 69% for predicting no change", "least_change_taken_as_resolved": "17%"}}}, "atoms_in_the_cell": {"Ge": 4, "Hf": 25, "O": 66, "Si": 4}, "density_g_per_cm3": 7.937, "youngs_modulus_gpa": 135.319, "mean_coordination": 5.758, "mean_bond_length_angstrom": 2.036, "formation_energy_ev_per_atom": -3.368, "static_dielectric_constant": 15.226, "refractive_index": 1.986, "tauc_gap_ev": 5.468, "bulk_modulus_gpa": 117.611, "shear_modulus_gpa": 51.718, "electronic_dielectric_constant": 3.841, "hse06_gap_between_levels_at_gamma_ev": 5.394, "failures": [], "structure_from_the_learned_potential": {"cubic_cell_side_angstrom": 10.769, "positions_angstrom": {"Ge": [[5.415, 6.451, 2.296], [10.086, 10.618, 4.658], [5.094, 3.779, 6.018], [3.567, 0.847, 1.331]], "Hf": [[9.3, 5.242, 1.621], [10.494, 7.37, 4.607], [4.122, 10.22, 6.11], [5.069, 7.042, 7.471], [7.459, 9.228, 6.312], [7.238, 1.642, 5.531], [8.841, 9.343, 9.222], [8.332, 8.217, 1.9], [9.234, 2.138, 2.158], [3.364, 3.89, 1.028], [0.879, 1.708, 10.108], [3.5, 7.757, 0.216], [2.785, 5.147, 9.069], [0.756, 10.398, 1.946], [9.984, 1.037, 7.565], [7.364, 6.279, 5.008], [5.224, 2.478, 9.123], [6.656, 0.03, 1.002], [2.032, 6.89, 6.425], [2.15, 2.5, 6.831], [9.855, 6.445, 7.872], [6.36, 3.305, 2.751], [6.687, 5.454, 10.291], [10.398, 3.922, 5.321], [2.847, 2.452, 3.863]], "O": [[3.488, 5.714, 7.121], [10.31, 10.614, 9.245], [9.004, 2.396, 6.229], [6.518, 6.348, 8.598], [4.014, 2.002, 0.005], [4.242, 0.456, 8.078], [9.028, 5.048, 9.162], [4.843, 10.504, 1.683], [8.158, 6.689, 0.595], [10.054, 7.703, 9.535], [8.476, 8.039, 7.69], [3.366, 8.379, 6.784], [6.745, 7.223, 3.101], [7.226, 3.346, 9.609], [4.357, 9.371, 10.144], [3.426, 3.701, 5.49], [2.891, 5.717, 0.341], [8.579, 8.057, 5.035], [4.825, 4.816, 2.463], [10.42, 0.901, 3.304], [4.418, 2.352, 2.369], [6.116, 0.544, 9.725], [7.72, 9.989, 2.464], [2.208, 8.972, 2.118], [7.29, 4.521, 1.382], [7.659, 9.274, 0.047], [5.817, 5.364, 6.137], [5.646, 2.733, 4.677], [3.512, 3.294, 8.157], [3.867, 6.92, 9.187], [9.383, 6.723, 3.025], [6.122, 7.778, 5.826], [1.291, 1.309, 8.197], [4.9, 4.31, 10.084], [2.051, 0.347, 0.366], [7.312, 1.864, 1.323], [1.966, 7.625, 4.418], [1.64, 8.118, 10.468], [9.831, 3.835, 3.098], [2.374, 0.785, 2.743], [9.061, 5.609, 6.063], [5.981, 2.695, 7.149], [3.85, 9.455, 4.284], [10.266, 8.774, 1.11], [0.091, 6.143, 0.757], [10.707, 9.253, 3.726], [0.542, 3.658, 7.07], [3.095, 1.07, 5.627], [5.486, 6.798, 0.58], [1.139, 6.044, 8.219], [9.806, 2.419, 9.073], [8.407, 10.672, 5.099], [9.484, 3.485, 0.483], [0.162, 7.748, 6.565], [7.232, 4.686, 3.947], [0.729, 5.612, 5.103], [0.211, 0.102, 6.094], [3.947, 7.414, 2.513], [5.805, 9.133, 7.951], [7.829, 2.067, 3.682], [1.843, 3.466, 10.302], [6.039, 10.749, 5.787], [8.261, 10.677, 7.698], [10.417, 1.042, 0.874], [1.119, 2.628, 4.877], [2.108, 3.634, 2.476]], "Si": [[5.107, 10.194, 8.996], [8.85, 3.529, 9.714], [0.204, 7.607, 0.121], [2.994, 8.428, 3.427]]}}, "structure_relaxed_by_dft": {"cubic_cell_side_angstrom": 10.74, "positions_angstrom": {"Ge": [[5.414, 6.415, 2.285], [10.074, 10.595, 4.649], [5.055, 3.782, 6.022], [3.564, 0.828, 1.342]], "Hf": [[9.266, 5.221, 1.638], [10.48, 7.347, 4.592], [4.111, 10.183, 6.086], [5.047, 7.037, 7.452], [7.44, 9.216, 6.283], [7.202, 1.655, 5.528], [8.804, 9.325, 9.199], [8.315, 8.208, 1.909], [9.202, 2.118, 2.157], [3.349, 3.875, 1.01], [0.871, 1.686, 10.075], [3.484, 7.738, 0.238], [2.784, 5.13, 9.043], [0.744, 10.367, 1.937], [9.96, 1.036, 7.54], [7.346, 6.272, 4.995], [5.217, 2.467, 9.098], [6.63, 0.03, 1.002], [2.013, 6.856, 6.41], [2.14, 2.488, 6.801], [9.818, 6.444, 7.857], [6.332, 3.28, 2.736], [6.68, 5.448, 10.251], [10.353, 3.903, 5.306], [2.832, 2.43, 3.851]], "O": [[3.482, 5.695, 7.101], [10.284, 10.593, 9.232], [8.984, 2.398, 6.207], [6.515, 6.353, 8.566], [4.02, 1.982, 0.003], [4.232, 0.469, 8.051], [8.978, 5.043, 9.163], [4.835, 10.442, 1.708], [8.14, 6.675, 0.609], [10.006, 7.683, 9.513], [8.454, 8.03, 7.66], [3.363, 8.353, 6.76], [6.728, 7.225, 3.091], [7.2, 3.318, 9.582], [4.344, 9.359, 10.132], [3.392, 3.708, 5.462], [2.88, 5.705, 0.346], [8.561, 8.05, 5.007], [4.801, 4.783, 2.451], [10.405, 0.907, 3.294], [4.403, 2.324, 2.364], [6.116, 0.543, 9.696], [7.753, 10.016, 2.455], [2.211, 8.928, 2.078], [7.26, 4.513, 1.373], [7.628, 9.237, 0.064], [5.8, 5.362, 6.124], [5.616, 2.745, 4.664], [3.533, 3.289, 8.098], [3.854, 6.909, 9.167], [9.36, 6.696, 3.032], [6.099, 7.775, 5.799], [1.289, 1.304, 8.175], [4.878, 4.303, 10.049], [2.047, 0.351, 0.368], [7.271, 1.867, 1.316], [1.956, 7.601, 4.401], [1.635, 8.091, 10.405], [9.802, 3.811, 3.112], [2.365, 0.752, 2.755], [9.05, 5.601, 6.037], [5.987, 2.689, 7.126], [3.837, 9.431, 4.263], [10.248, 8.744, 1.112], [0.084, 6.118, 0.761], [10.686, 9.226, 3.706], [0.526, 3.635, 7.066], [3.103, 1.072, 5.597], [5.477, 6.784, 0.57], [1.125, 6.025, 8.199], [9.785, 2.415, 9.047], [8.4, 10.666, 5.102], [9.454, 3.466, 0.494], [0.15, 7.73, 6.55], [7.203, 4.691, 3.918], [0.745, 5.589, 5.11], [0.246, 0.111, 6.078], [3.941, 7.37, 2.519], [5.79, 9.113, 7.93], [7.803, 2.076, 3.677], [1.865, 3.444, 10.234], [6.02, 10.726, 5.758], [8.229, 10.661, 7.685], [10.371, 1.018, 0.865], [1.111, 2.616, 4.871], [2.078, 3.584, 2.44]], "Si": [[5.089, 10.173, 8.976], [8.82, 3.514, 9.696], [0.207, 7.579, 0.116], [2.987, 8.397, 3.405]]}}, "run_times": ["melt and quench on the learned potential PET-MAD-S 1.6, 6 runs (99 to 102 atoms): 4,817 to 18,138 s each on 4 vCPUs (AMD EPYC, Intel Xeon).", "r²SCAN+rVV10 relaxation in VASP, 6 runs (99 to 102 atoms): 517 to 1,425 s each on 16 vCPUs (AMD EPYC, Intel Xeon).", "r²SCAN response to a field in VASP, 4 runs (99 to 102 atoms): 1,043 to 2,814 s each on 16 vCPUs (AMD EPYC, Intel Xeon).", "r²SCAN+rVV10 force constants in VASP, 4 runs (99 to 102 atoms): 965 to 1,401 s each on 16 vCPUs (AMD EPYC, Intel Xeon).", "r²SCAN+rVV10 elastic constants in VASP, 6 runs (99 to 102 atoms): 1,525 to 2,377 s each on 16 vCPUs (AMD EPYC, Intel Xeon).", "HSE06 levels in VASP, 4 runs (99 to 102 atoms): 199 to 307 s each on 16 vCPUs (AMD EPYC, Intel Xeon).", "r²SCAN optical spectrum in VASP, 4 runs (99 to 102 atoms): 556 to 785 s each on 16 vCPUs (AMD EPYC, Intel Xeon)."]}